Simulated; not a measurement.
{"formula": "Na2Bi2US6", "space_group": "C2/m", "property": "band gap", "method": {"name": "HSE06, without phonons or spin–orbit coupling", "program": "dft", "known_error": "We have no test on such magnets, and in our tests on four magnetic dioxides of actinides HSE06 missed the measured gap by 0.3 eV on average."}, "notes": ["Whether the gap is direct is judged in the zone of the magnetic cell, which is twice as large as the crystal's primitive cell and folds its bands.", "Spin–orbit coupling, which is left out, may narrow this gap.", "In our tests on 266 insulators with bismuth, it took 0.45 eV off the gap in the median, and up to 1.7.", "HSE06 with spin–orbit coupling isn't set up here for magnets.", "The remaining notes are on the crystal's structure and ground state.", "A partly filled 5f shell has several states in r²SCAN, and a calculation can end in one that is up to 0.1 eV per atom above the lowest, with another gap and another ranking of the magnetic orders.", "The ground state's moments on uranium are the spins alone, without the orbital moments that spin–orbit coupling brings. The real moments on uranium, and their order, may be quite different, or they may vanish.", "r²SCAN puts the filled 5f levels of uranium too high and the empty ones too low, so the real gap may be much wider than r²SCAN's.", "The ground state's two gaps alone don't show whether spin–orbit coupling has inverted the bands.", "r²SCAN+rVV10 can choose the wrong magnetic order, or give one to a crystal that really has none."], "values": {"band_gap_eV": 2.56, "gap_type": "direct", "least_direct_gap_eV": 2.56, "band_gap_with_spin_orbit_eV": null}, "structure": {"cell": {"a": 7.041, "b": 12.04, "c": 7.002, "beta": 109.86}, "sites": [["Na", "4g", 0, 0.1714, 0], ["Bi", "4h", 0, 0.3314, 0.5], ["U", "2c", 0, 0, 0.5], ["S", "4i", 0.2347, 0, 0.2688], ["S", "8j", 0.2407, 0.1644, 0.733]], "relaxed_in": "r²SCAN+rVV10", "starting_structure": "a calculated one from the Alexandria database"}, "ground_state": {"method": "r²SCAN+rVV10", "program": "dft", "energy_above_hull_meV_per_atom": 24, "band_gap_eV": 1.0, "band_gap_with_spin_orbit_eV": 0.7, "magnetic_order": "antiferromagnetic"}, "run_times": {"this_property": ["HSE06 single point with band energies, 2 runs (22 atoms, 12 k-points, bands at 7 k-points, spin-polarised): 27 to 42 min each on 16 vCPUs.", "PBEsol+U single point, with its SCF unconverged (22 atoms, 4 k-points, spin-polarised): 67 s on 4 vCPUs (Intel Xeon).", "PBEsol+U single point, 2 runs (22 atoms, 4 k-points, spin-polarised): 21 s to 2.1 min each on 4 vCPUs (Intel Xeon).", "PBEsol+U search for the lowest filling of the orbitals (22 atoms, 4 k-points, spin-polarised, light settings): 9.5 min on 4 vCPUs (Intel Xeon).", "Together these used 19 vCPU-hours."]}}